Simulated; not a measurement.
{"formula": "Cu2PtS4", "space_group": "Imma", "property": "optical response and colour of a metal", "method": {"name": "r²SCAN", "program": "dft", "known_error": "In our tests on 21 metals, its reflectance near 633 nm missed the measured one by 4 percentage points in the median, but by 19 to 28 in copper, TiN and AuAl₂, and in an earlier test by 38 in VN."}, "notes": ["The spectrum is that of independent particles, without local fields or spin–orbit coupling. The free electrons' damping isn't calculated, but taken as 0.1 eV. The transitions between bands are smeared by 0.1 eV, and their lifetimes, which would smooth peaks and dips, are left out.", "A reflectance is a flat surface's at normal incidence, and the colour is that of its mirror reflection in daylight. They and ε are means over polarisations. The film is free-standing and has that mean ε, and the sunlight is AM1.5G. The sphere is far smaller than the wavelength, and a value for a range is a mean over photon energy.", "r²SCAN puts the filled d bands of Cu too high, so any transitions from them begin too low, in a true metal by some tenths of an eV.", "The lowest plasmon is taken as the first energy at which ε₁ rises through zero with an ε₂ under 2, or under 5 if that zero is sharp. The strongest peak of energy loss can lie far higher. Over 8 eV ε₁ often grazes zero, so the plasmon can be many eV wide, and another zero could have counted. Its energy hasn't been tested against measurement."], "structure": {"cell": {"a": 6.698, "b": 6.943, "c": 10.33}, "sites": [["Cu", "4c", 0.25, 0.25, 0.25], ["Cu", "4e", 0, 0.25, 0.6518], ["Pt", "4a", 0, 0, 0], ["S", "8h", 0, 0.0228, 0.2296], ["S", "8i", 0.2438, 0.25, -0.0012]], "relaxed_in": "r²SCAN", "starting_structure": "a calculated one from the Alexandria database"}, "values": {"unscreened_plasma_energy_of_free_electrons_eV": 2.18, "least_unscreened_plasma_energy_over_polarisations_eV": 1.62, "polarisation_of_plasmon_and_onset": "along b", "lowest_plasmon_eV": 20.89, "interband_onset_eV": null, "reflectance_percent": {"450 nm": 45, "550 nm": 41, "633 nm": 43, "650 nm": 43}, "permittivity_at_633_nm": {"ε1": 7.0, "ε2": 14}, "interband_ε2": {"0.5 eV": 29, "0.75 eV": 20, "1 eV": 15, "1.25 eV": 12, "1.5 eV": 8.6, "2 eV": 14, "3 eV": 9.5, "5 eV": 4.1}, "colour_CIELAB": {"L*": 71, "a*": 1, "b*": -3, "C*": 3}, "sunlight_absorbed_by_an_opaque_piece_percent": 57, "daylight_through_a_10_nm_film_percent": 32, "width_of_hyperbolic_range_eV": 0.0, "absorption_of_a_small_sphere_in_water_um2_per_um3": {"400 to 700 nm": 17, "700 to 1350 nm": 6.4}, "mean_interband_ε2_from_800_to_2500_nm": 16}, "ground_state": {"method": "r²SCAN", "program": "dft", "energy_above_hull_meV_per_atom": 43, "magnetic_order": "none"}, "notes_on_the_results": {"notes": ["The free electrons' plasma energy is 2.18 eV (1.6 along a, 2.6 along b and 2.2 along c). The plasmon is given for light polarised along b, where the crystal conducts best. That polarisation's ε₁ first rises through zero at 0.46 eV, but with an ε₂ of 35 that is too damped to count as a plasmon. The lowest zero that is sharp, or has little loss, is the plasmon at 20.89 eV.", "Up to 8 eV, the mean ε₂ of the transitions between bands has local peaks of 14 at 2.5 eV and 7.4 at 6.5 eV. For light polarised along b, the ε₂ of the transitions between bands is already over 1 at 0.3 eV, the lowest energy that is looked at, so no onset is given. A clear window, in which it stays under 1 just above the plasmon, is looked for only where the plasmon lies under 5 eV.", "At 633 nm, depending on the polarisation, it reflects 46% along a, 42% along b and 40% along c, a contrast of 6 points.", "Between 0.5 and 5 eV, a small sphere of it in water absorbs with its most prominent peak at 3.88 eV, where its cross-section for each volume is 45 μm² per μm³ and ε is 0.33 + 4.8i for the polarisation that absorbs most. The sphere's plasmon needs ε₁ near −3.5 and a small ε₂.", "From 0.32 eV to 1.36 eV, ε₁ is negative for one polarisation and positive for another, and that is the widest of several such stretches. But to count as hyperbolic it has to be larger in size than ε₂ in both, and no such range is 0.05 eV wide. Within that stretch it comes nearest at 0.52 eV, where ε is 15 + 24i along a, 5.4 + 32i along b and −26 + 38i along c."]}, "run_times": {"this_property": ["r²SCAN single point with independent-particle optics (14 atoms, 245 k-points, 163 bands, k·p interpolation between the k-points): 3.6 min on 4 vCPUs (Intel Xeon)."]}}